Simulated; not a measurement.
{"formula": "Bi4MnSe7", "space_group": "C2/m", "property": "electric field gradients and quadrupole couplings", "method": {"name": "r²SCAN+rVV10", "program": "dft", "known_error": "In our tests on 74 crystals, none a known magnet or with a U, 83 quadrupole couplings lay typically 10% from the measured ones, but small ones can be far off, and in four salts with nearly degenerate d orbitals Fe's Mössbauer splittings were mostly 1.6 to 3 times too large."}, "notes": ["The gradients are for atoms at rest. Vzz is the tensor's principal value of largest size. A coupling is the size of eQVzz/h, for the isotope's tabulated quadrupole moment Q (Stone, IAEA, INDC(NDS)-0833, 2021, and for Bi arXiv:2503.19488). A site's number counts its element's sites in the structure's order. The gradients are calculated with harder PAW data than usual, which can change the gradients at elements other than Bi by about a tenth.", "Spin–orbit coupling is left out, which can move the gradients at and beside Bi. In our tests it moved some heavy elements' by next to nothing, and Bi's in Bi₂Se₃ by over half.", "The gradients are those of the magnetic state, whose order, uneven filling of the orbitals or slight distortion can give a site a gradient or an asymmetry that the structure's symmetry forbids. Where it makes a site's atoms differ, the largest is given. An NQR line leaves out the hyperfine field of that order, which would split it.", "The remaining notes are on the crystal's structure and ground state.", "A non-collinear magnetic order, of which none was calculated, may be lower.", "The ground state's band edges weren't searched for again with spin–orbit coupling, so its gap with that may be too wide. The ground state's two gaps alone don't show whether spin–orbit coupling has inverted the bands.", "Without spin–orbit coupling, the gap in r²SCAN+rVV10 of a compound of Pb, Bi or Po can be far wider than the real one, as it is in PbTe and Bi₂Te₃.", "With spin–orbit coupling a gap in r²SCAN+rVV10 is usually too narrow, unless the bands are inverted, so it needn't be nearer the real one than the gap without.", "r²SCAN+rVV10 can choose the wrong magnetic order, or give one to a crystal that really has none."], "caution": "Some of these results are doubtful; see the notes after them.", "structure": {"cell": {"a": 13.381, "b": 4.106, "c": 12.397, "beta": 104.91}, "sites": [["Bi", "4i", 0.1221, 0, 0.4275], ["Bi", "4i", 0.3204, 0, 0.1604], ["Mn", "2a", 0, 0, 0], ["Se", "2d", 0, 0.5, 0.5], ["Se", "4i", 0.028, 0, 0.8014], ["Se", "4i", 0.258, 0, 0.6464], ["Se", "4i", 0.3519, 0, 0.9497]], "relaxed_in": "r²SCAN+rVV10", "starting_structure": "a calculated one, made by putting other elements into a structure from the Materials Project or the Crystallography Open Database and relaxing it with the learned potential PET-OMat"}, "values": {"sites": {"Bi1": {"Vzz_1e21_V_per_m2": 4.5, "asymmetry": 0.03, "Vzz_axis": "at 13° to its shortest bond (to Se)", "isotope": "209Bi", "quadrupole_coupling_size_MHz": 45.9, "highest_NQR_line_MHz": 7.65}, "Bi2": {"Vzz_1e21_V_per_m2": -24.0, "asymmetry": 0.1, "Vzz_axis": "at 18° to its shortest bond (to Se)", "isotope": "209Bi", "quadrupole_coupling_size_MHz": 245, "highest_NQR_line_MHz": 40.9}, "Mn": {"Vzz_1e21_V_per_m2": -4.79, "asymmetry": 0.1, "isotope": "55Mn", "quadrupole_coupling_size_MHz": 38.2, "highest_NQR_line_MHz": 11.4}, "Se1": {"Vzz_1e21_V_per_m2": -27.5, "asymmetry": 0.03}, "Se2": {"Vzz_1e21_V_per_m2": -12.6, "asymmetry": 0.13}, "Se3": {"Vzz_1e21_V_per_m2": 5.0, "asymmetry": 0.85}, "Se4": {"Vzz_1e21_V_per_m2": 14.2, "asymmetry": 0.2}}}, "ground_state": {"method": "r²SCAN+rVV10", "program": "dft", "energy_above_hull_meV_per_atom": 11, "magnetic_order": "antiferromagnetic"}, "notes_on_the_results": {"notes": ["By Löwdin's projections, Bi1's p orbital along the axis of Vzz holds 0.76 electrons, and the two across it 0.77 each on average; Bi2's p orbital along the axis of Vzz holds 0.82 electrons, and the two across it 0.75 each on average. These counts move charge from anions to cations, so they compare only between sites with like neighbours, and to about 0.03 electron. In our tests an imbalance of under 0.2 electron followed the gradient poorly.", "Where the asymmetry is near 1, Vzz's sign and axis say little."]}, "run_times": {"this_property": ["r²SCAN+rVV10 single point with electric field gradients (24 atoms, 60 k-points, spin-polarised, 800 eV cutoff): 2.9 min on 16 vCPUs (AMD EPYC).", "r²SCAN+rVV10 single point (24 atoms, 60 k-points, spin-polarised): 71 s on 16 vCPUs (AMD EPYC).", "Together these used 65 vCPU-minutes."]}}